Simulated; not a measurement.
{"formula": "SrAl2O4", "space_group": "P6_122", "property": "refractive index and optical absorption", "method": {"name": "r²SCAN by independent particles, moved to HSE06's gap, without excitons, local fields, phonons or spin–orbit coupling", "program": "dft", "known_error": "In our tests on 54 crystals with direct gaps over 1.2 eV, it missed the refractive index measured below the gap by 3% on average, while Abbe numbers were about a quarter too high, and absorption near the edge was often only half the measured."}, "notes": ["The remaining notes are on the crystal's structure and ground state.", "The gap in r²SCAN is typically 20 to 30% too narrow, by our tests."], "caution": "The crystal's structure or ground state is in some doubt; see the notes after the results.", "values": {"refractive_index_at_long_wavelengths": 1.63, "electronic_permittivity": 2.66, "refractive_index_at_589_nm": 1.65, "birefringence_at_long_wavelengths": 0.003, "birefringence_at_589_nm": 0.002, "abbe_number": 60, "onset_of_direct_absorption_at_1_per_μm_eV": 6.43, "onset_above_band_gap_eV": 0.76, "onset_of_direct_absorption_at_10_per_μm_eV": 7.08, "direct_absorption_at_589_nm_per_μm": 0, "efficiency_of_an_ideal_solar_cell_0.5_μm_thick_by_direct_absorption_percent": 0.0}, "measured": ["Measured on Sr(AlO2)2 (P21): refractive index 1.663 (at 589 nm, greatest principal value).", "Measured on Sr(AlO2)2 (P21): refractive index 1.649 (at 589 nm, least principal value)."], "structure": {"cell": {"a": 5.131, "c": 25.206}, "sites": [["Sr", "6b", -0.0018, -0.0036, 0.25], ["Al", "12c", 0.2931, 0.6427, 0.6487], ["O", "6a", 0.6616, 0, 0], ["O", "6b", 0.4201, 0.8402, 0.25], ["O", "12c", 0.0096, 0.3692, 0.1837]], "relaxed_in": "r²SCAN", "starting_structure": "a calculated one from the Alexandria database"}, "ground_state": {"method": "r²SCAN", "program": "dft", "energy_above_hull_meV_per_atom": 11, "magnetic_order": "none"}, "notes_on_the_results": {"notes": ["Every transition is moved up by 1.03 eV, which makes the least direct gap 5.67 eV, as in HSE06. That is also its band gap.", "The transition across r²SCAN's least direct gap, at Γ, is weak: its Kane energy 2|p|²/m is 0.17 eV, as a mean over polarisations (0.00 across c and 0.50 along c). The first transition at that point whose mean Kane energy is 1 eV or more lies 0.79 eV higher.", "Direct absorption that is under 1 per μm, but can still matter in a thick piece, begins at the least direct gap of 5.67 eV.", "The polarisations' onsets lie close together: their spread, from where one reaches 1 per μm to where all do, is 0.01 eV.", "Up to 13 eV, the mean ε₂, smoothed, has peaks of 3.0 at 9.6 eV, 2.9 at 10.2 eV and 2.6 at 12.4 eV.", "The onsets share the error of HSE06's gap. In our tests on crystals other than halides to which it gave 4 to 6 eV, HSE06 missed 14 measured band gaps by 0.4 eV on average, nearly always too narrow, and 28 edges of absorption by as much, either way.", "The remaining notes are on the crystal's structure and ground state.", "The crystal lies 11 meV per atom above another structure of this formula, a measured one (COD 2002284) in space group P2_1."]}, "run_times": {"this_property": ["HSE06 single point with band energies (42 atoms, 16 k-points, bands at 4 k-points): 60 s on 16 vCPUs (AMD EPYC).", "r²SCAN single point with independent-particle optics, 2 runs (42 atoms, 72 k-points): 23 s (1 k-point for the optics, 108 empty bands) and 8.4 min (154 empty bands) on 16 vCPUs (AMD EPYC).", "Together these used 2.6 vCPU-hours."]}}